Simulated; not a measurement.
{"material": "amorphous Si₅₃Ca₄₇ oxide", "family": "silicate glasses and oxynitrides", "design": {"base": "Si", "second": "Ca", "second_percent": 47, "third": null, "third_percent": 0, "fourth": null, "fourth_percent": 0, "nitrogen": 0}, "nominal_atomic_percent": {"Ca": 18.58, "O": 60.47, "Si": 20.95}, "method": "One cell of this glass, which learned potentials quenched from the melt and DFT then relaxed. One cell's values scatter about the glass's. Springs kept the hot anions from pairing. So fast a quench leaves more disorder than a real glass has, and the composition may really crystallise or unmix. VASP then calculated the cells in r²SCAN+rVV10 at one k-point, without spin. A cell counts as relaxed if no force is over 0.15 eV/Å. A learned potential proposes how the ions follow a strain or a field, and directions in which it slides are pinned. That can leave one cell's modulus a fifth too high. The moduli are Voigt's averages, an upper bound. Neighbours are counted within 1.32 times the cation's usual distance to its three nearest anions, and their means are over the cations. The mean bond length averages each kind of bond's median. The formation energy is from the elements' crystals and molecules, whose runs had their own cutoff and k-meshes, with no correction. The electrons' responses are plain r²SCAN's. The spectrum is of independent electrons on a finer mesh, with the empty bands raised by HSE06's shift. Tauc's line is fitted where α is 30,000 to 200,000 per cm, and no gap is given where it ends well below the cells' lowest transitions. The index is at 633 nm, from ε∞ in a finite field, with that spectrum's dispersion.", "check_against_measurements": {"summary": "Against measurements on dense films and bulk glasses of oxides and oxynitrides, this method's mean error, and its root-mean-square error in a change, were: density 1% low and 5% (45 cases); Young's modulus 18% low and 21% (29 cases); index 1% high and 3% (34 cases); dielectric constant κ 3% low and 37% (76 cases); Tauc gap 13% low and 23% (31 cases, and 1 with no value). Over amorphous materials of all sorts, they were 1% high and 2% for 50 bond lengths, and 1% high and 13% for 53 coordination numbers. No formation energy or thermal conductivity was compared.", "properties": {"density": {"bar": "met", "least_change_taken_as_resolved": "12%"}, "Young's modulus": {"bar": "missed, with an error in a change of 21% (23% among films), against a bar of 11% and 64% for predicting no change", "least_change_taken_as_resolved": "26%"}, "refractive index": {"bar": "missed, with an error in a change of 4.1% among films, against a bar of 3.5% and 19% for predicting no change", "least_change_taken_as_resolved": "7%"}, "dielectric constant κ": {"bar": "missed, with an error in a change of 37% (45% among films), against a bar of 15% and 90% for predicting no change", "least_change_taken_as_resolved": "57%"}, "Tauc gap": {"bar": "missed, with an error in a change of 23%, against a bar of 9% and 39% for predicting no change", "least_change_taken_as_resolved": "26%"}, "mean bond length": {"bar": "missed, with an error in a change of 2.7% among films, against a bar of 2% and 22% for predicting no change", "least_change_taken_as_resolved": "4%"}, "mean coordination number": {"bar": "missed, with an error in a change of 13% (15% among films), against a bar of 10% and 69% for predicting no change", "least_change_taken_as_resolved": "17%"}}}, "atoms_in_the_cell": {"Ca": 19, "O": 61, "Si": 21}, "density_g_per_cm3": 2.742, "youngs_modulus_gpa": 65.258, "mean_coordination": 5.0, "mean_bond_length_angstrom": 2.054, "formation_energy_ev_per_atom": -3.191, "static_dielectric_constant": 7.703, "refractive_index": 1.621, "tauc_gap_ev": 6.486, "bulk_modulus_gpa": 54.094, "shear_modulus_gpa": 25.12, "electronic_dielectric_constant": 2.586, "hse06_gap_between_levels_at_gamma_ev": 5.722, "failures": [], "structure_from_the_learned_potential": {"cubic_cell_side_angstrom": 11.236, "positions_angstrom": {"Ca": [[3.1, 4.486, 8.162], [8.767, 11.172, 6.825], [5.821, 2.0, 7.949], [8.021, 10.087, 1.03], [10.378, 6.277, 8.241], [5.872, 5.974, 8.79], [5.035, 3.287, 3.063], [5.377, 5.669, 5.479], [2.96, 8.048, 10.597], [8.024, 2.609, 10.793], [4.839, 11.163, 0.704], [2.25, 9.31, 2.48], [8.293, 7.376, 10.582], [10.739, 7.041, 2.373], [0.341, 0.605, 4.96], [7.702, 7.588, 3.896], [3.485, 0.877, 4.634], [1.029, 9.916, 7.993], [10.421, 2.629, 8.21]], "O": [[5.231, 7.804, 3.708], [4.534, 8.758, 6.118], [6.588, 8.695, 8.229], [8.806, 8.829, 6.58], [3.178, 8.846, 8.491], [1.034, 4.209, 3.519], [3.632, 4.378, 4.488], [11.054, 10.32, 10.599], [10.138, 3.182, 10.405], [8.821, 3.175, 3.663], [5.277, 3.805, 0.638], [5.309, 1.617, 10.441], [9.955, 1.788, 5.795], [3.777, 2.369, 7.044], [9.832, 5.822, 10.47], [9.697, 8.599, 4.016], [0.195, 8.092, 9.464], [2.299, 4.73, 1.336], [2.564, 11.142, 0.852], [10.211, 0.363, 8.523], [1.134, 8.289, 0.733], [1.853, 0.512, 6.709], [10.937, 9.984, 6.016], [5.381, 6.073, 1.824], [1.377, 2.982, 7.94], [2.076, 7.93, 6.388], [10.967, 4.578, 1.315], [6.629, 0.099, 2.255], [10.903, 7.284, 6.021], [1.555, 0.249, 3.211], [8.98, 5.868, 3.16], [6.93, 8.182, 1.742], [8.625, 9.723, 9.526], [4.216, 8.503, 1.281], [9.424, 4.467, 7.199], [1.551, 5.417, 5.754], [3.347, 5.875, 10.272], [0.983, 4.829, 10.249], [5.608, 1.413, 4.355], [5.084, 3.885, 9.177], [6.929, 0.036, 8.164], [4.082, 6.484, 7.377], [8.123, 0.695, 4.449], [6.685, 4.743, 3.949], [1.804, 2.672, 5.371], [6.74, 5.821, 10.797], [3.051, 3.258, 10.566], [1.269, 7.426, 3.855], [7.604, 2.728, 6.058], [6.594, 4.734, 7.137], [8.246, 6.866, 8.324], [7.89, 2.884, 8.585], [7.537, 4.286, 1.573], [3.827, 10.039, 3.936], [1.133, 2.293, 1.581], [6.899, 7.249, 5.966], [3.567, 1.746, 2.443], [6.276, 9.958, 10.587], [9.808, 8.408, 0.62], [8.877, 0.58, 10.994], [6.377, 10.027, 4.599]], "Si": [[7.622, 7.861, 7.233], [1.053, 3.857, 1.956], [6.262, 5.1, 0.869], [10.703, 4.574, 10.902], [2.457, 4.744, 10.958], [3.532, 8.004, 7.173], [4.68, 3.077, 10.501], [11.158, 8.698, 10.958], [2.193, 1.046, 1.926], [1.191, 7.0, 5.384], [10.122, 8.684, 5.55], [2.204, 2.071, 6.93], [5.407, 7.718, 2.013], [8.069, 4.562, 3.16], [9.71, 10.974, 9.92], [6.981, 10.02, 9.157], [7.935, 3.871, 7.276], [6.617, 0.283, 3.85], [2.075, 4.189, 4.764], [4.958, 9.173, 4.621], [8.652, 2.197, 4.949]]}}, "structure_relaxed_by_dft": {"cubic_cell_side_angstrom": 11.212, "positions_angstrom": {"Ca": [[3.092, 4.487, 8.141], [8.745, 11.153, 6.808], [5.807, 1.992, 7.904], [8.018, 10.054, 1.059], [10.363, 6.254, 8.222], [5.859, 5.95, 8.765], [5.029, 3.283, 3.061], [5.35, 5.654, 5.46], [2.966, 8.033, 10.579], [7.985, 2.564, 10.76], [4.841, 11.13, 0.717], [2.251, 9.284, 2.483], [8.267, 7.368, 10.551], [10.719, 7.035, 2.354], [0.339, 0.604, 4.952], [7.688, 7.561, 3.898], [3.486, 0.883, 4.629], [1.015, 9.907, 7.981], [10.393, 2.628, 8.18]], "O": [[5.218, 7.778, 3.712], [4.53, 8.77, 6.123], [6.564, 8.671, 8.225], [8.768, 8.814, 6.555], [3.163, 8.845, 8.483], [1.014, 4.206, 3.516], [3.616, 4.368, 4.47], [11.062, 10.29, 10.542], [10.091, 3.173, 10.375], [8.814, 3.174, 3.652], [5.266, 3.786, 0.635], [5.309, 1.598, 10.424], [9.947, 1.797, 5.803], [3.769, 2.372, 7.02], [9.804, 5.822, 10.45], [9.672, 8.588, 3.997], [0.194, 8.051, 9.431], [2.294, 4.719, 1.336], [2.572, 11.109, 0.853], [10.188, 0.374, 8.494], [1.135, 8.254, 0.73], [1.845, 0.508, 6.704], [10.898, 9.977, 6.011], [5.348, 6.049, 1.823], [1.371, 2.99, 7.929], [2.072, 7.934, 6.369], [10.929, 4.565, 1.314], [6.623, 0.105, 2.255], [10.872, 7.278, 6.01], [1.56, 0.244, 3.212], [8.976, 5.865, 3.152], [6.923, 8.144, 1.749], [8.624, 9.695, 9.476], [4.212, 8.489, 1.283], [9.399, 4.468, 7.163], [1.545, 5.412, 5.756], [3.341, 5.856, 10.241], [0.97, 4.814, 10.228], [5.608, 1.408, 4.373], [5.071, 3.864, 9.15], [6.918, 0.041, 8.152], [4.07, 6.482, 7.363], [8.129, 0.692, 4.439], [6.68, 4.747, 3.941], [1.79, 2.663, 5.362], [6.714, 5.822, 10.771], [3.038, 3.237, 10.538], [1.267, 7.415, 3.843], [7.586, 2.712, 6.043], [6.56, 4.719, 7.106], [8.228, 6.839, 8.297], [7.866, 2.888, 8.564], [7.522, 4.279, 1.567], [3.845, 10.031, 3.914], [1.126, 2.284, 1.575], [6.855, 7.238, 5.953], [3.567, 1.746, 2.439], [6.29, 9.932, 10.587], [9.784, 8.407, 0.61], [8.864, 0.554, 10.98], [6.391, 9.996, 4.596]], "Si": [[7.594, 7.842, 7.216], [1.042, 3.848, 1.954], [6.242, 5.088, 0.865], [10.661, 4.562, 10.88], [2.447, 4.726, 10.931], [3.524, 8.004, 7.164], [4.669, 3.055, 10.475], [11.14, 8.67, 10.924], [2.19, 1.042, 1.922], [1.188, 6.994, 5.376], [10.09, 8.675, 5.536], [2.194, 2.07, 6.921], [5.393, 7.692, 2.02], [8.063, 4.559, 3.149], [9.703, 10.944, 9.892], [6.973, 9.997, 9.143], [7.91, 3.87, 7.251], [6.618, 0.28, 3.853], [2.058, 4.182, 4.757], [4.962, 9.156, 4.621], [8.649, 2.199, 4.94]]}}, "run_times": ["melt and quench on the learned potential PET-MAD-S 1.6 (with VASP's single points, to correct its pressure), 6 runs (99 to 101 atoms): 5,207 to 7,262 s each on 4 vCPUs (AMD EPYC).", "r²SCAN+rVV10 relaxation in VASP, 6 runs (99 to 101 atoms): 262 to 1,093 s each on 16 vCPUs (AMD EPYC).", "r²SCAN response to a field in VASP, 4 runs (99 to 101 atoms): 1,395 to 2,798 s each on 16 vCPUs (AMD EPYC).", "r²SCAN+rVV10 force constants in VASP, 4 runs (99 to 101 atoms): 494 to 782 s each on 16 vCPUs (AMD EPYC, Intel Xeon).", "r²SCAN+rVV10 elastic constants in VASP, 5 runs (99 to 101 atoms): 779 to 1,155 s each on 16 vCPUs (AMD EPYC).", "HSE06 levels in VASP, 4 runs (99 to 101 atoms): 169 to 306 s each on 16 vCPUs (AMD EPYC).", "r²SCAN optical spectrum in VASP, 4 runs (99 to 101 atoms): 481 to 893 s each on 16 vCPUs (AMD EPYC, Intel Xeon).", "r²SCAN+rVV10 elastic constants in VASP, with no result: 1,028 s on 16 vCPUs (AMD EPYC)."]}